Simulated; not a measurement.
{"material": "Rh(001) on ZrO₂(110) (polar orthorhombic hafnia structure)", "family": "metal films on oxides and halides", "design": {"metal": "Rh(001)", "substrate": "o-ZrO2(110)"}, "interface": "Rh(001) on ZrO₂(110) (polar orthorhombic hafnia structure)", "metal_structure": "fcc", "model": "A clean film on a clean face, at 0 K. It is strained to a common cell with at least six of its atoms to a layer, and never to a smaller one or a multiple of that, even where the two lattices match, so it usually meets the face at many different sites. The work of adhesion is the work to part them, or twice the metal's surface energy if that is less. The contact angle follows from it by the Young–Dupré equation.", "method": "r²SCAN+rVV10 with PAW at 450 eV, in the DFT code. The learned potential PET-MAD searched for the face's reconstruction and the film's placing, and DFT relaxed the lowest that it found, with the ceramic's lower half held and the film's outer layers rigid. There is no dipole correction. Each material's crystal and surface energy, and an insulator's band edges, were calculated once beforehand, and aren't among this design's timed runs.", "check_against_measurements": {"summary": "The work of adhesion was compared with published wetting, mostly read at second hand (Harding 1970, Ogino 1973, Li 1992, Gladkikh 2015, and others). Nearly all is of liquid drops, whose works were divided by 0.78, the median ratio of the liquids' measured tensions to the calculated surface energies. On 46 pairs, changes were 0.73 J/m² off, against 0.84 for predicting none, but changes of substrate alone were no better than predicting none, and Fe, Co and Ni on silica came out about 1 J/m² too low. So the least change is supported only for a change of metal. A single contact angle, fitted to all pairs, does better, at 0.60. Pairs that reacted in the laboratory were left out, though some are allowed here, such as Ti on MgO. The angle was not scored, and the height and the barrier are unchecked. Three pairs that were found later, on Y₂O₃ and BaTiO₃, were missed by 0.4 to 0.6 J/m², and leave those figures nearly as they are. Only 16 of the listed crystals were compared, so the rest are unchecked, as are films of Sb, Bi and compounds.", "properties": {"work of adhesion": {"bar": "missed, with an error in a change of 0.73 J/m² where at most 0.45 was allowed, and 73% of signs right where 80% were needed", "least_change_taken_as_resolved": "0.8 J/m²"}}, "failed": {"a work of adhesion's change between two substrates": "an error in a change of 0.68 J/m², against a bar of 0.45 and 0.60 for predicting no change"}}, "work_of_adhesion_J_per_m2": 1.85, "work_to_part_J_per_m2": 1.85, "work_to_part_before_sides_relax_J_per_m2": 2.48, "work_to_part_by_PET_MAD_J_per_m2": 1.21, "given_back_as_sides_relax_J_per_m2": {"film": 0.2, "ceramic": 0.43}, "contact_angle_degrees": 113, "metal_surface_energy_J_per_m2": 3.08, "ceramic_surface_energy_mean_of_both_faces_J_per_m2": 1.87, "first_layer_above_highest_ceramic_atom_angstrom": 1.76, "first_layer_to_nearest_ceramic_atom": {"Rh–O": {"least_angstrom": 2.05, "mean_angstrom": 2.52, "film_atoms": 16, "film_atoms_near_the_least": 8, "near_means_within_angstrom": 0.35}, "Rh–Zr": {"least_angstrom": 2.59, "mean_angstrom": 3.06, "film_atoms": 16, "film_atoms_near_the_least": 6, "near_means_within_angstrom": 0.35}}, "in_the_top_angstrom_of_a_cell_of_the_bare_face": "4 O and 2 Zr", "area_angstrom2": 111.5, "film_principal_strains": [0.0066, -0.0355], "angle_as_laid_between_film_shortest_in_plane_bond_and_face_shortest_repeat_degrees": 43.8, "k_mesh": [4, 2, 1], "electron_barrier_with_HSE06_edges_eV": 2.51, "ceramic_HSE06_gap_on_its_mesh_eV": 5.52, "barrier_range_over_the_middle_atoms_eV": 0.53, "barrier_definition": "The bulk's HSE06 conduction edge, lined up on the electrostatic potential at the slab's middle atoms, less the slab's r²SCAN+rVV10 Fermi level. The range is the span of those atoms' line-ups. That span is between single sites of a thin, relaxed slab, and isn't the mean's error. In 173 test designs the innermost atoms alone moved the mean by at most about 0.25 eV.", "bulk_HSE06_and_r2SCAN_edges_seconds_on_16_CPUs": 137, "crystals": ["ZrO₂ is indexed in Pca21, with a = 5.271 Å, b = 5.061 Å, c = 5.084 Å, as DFT relaxed it. It started from the Materials Project's entry mp-556605, which PET-MAD relaxed first."], "structure_relaxed_by_PET_MAD": {"cell_angstrom": [[-7.308, 0.0, 0.0], [0.0, -15.253, 0.0], [0.0, 0.0, 28.293]], "elements": ["O", "O", "O", "O", "O", "O", "O", "O", "O", "Zr", "Zr", "Zr", "Zr", "Zr", "Zr", "O", "O", "O", "O", "O", "O", "Zr", "Zr", "Zr", "Zr", "Zr", "Zr", "O", "O", "O", "O", "O", "O", "O", "O", "O", "O", "O", "O", "O", "O", "O", "O", "O", "O", "Zr", "Zr", "Zr", "Zr", "Zr", "Zr", "O", "O", "O", "O", "O", "O", "Zr", "Zr", "Zr", "Zr", "Zr", "Zr", "O", "O", "O", "O", "O", "O", "O", "O", "O", "O", "O", "O", "O", "O", "O", "O", "O", "O", "Zr", "Zr", "Zr", "Zr", "Zr", "Zr", "O", "O", "O", "O", "O", "O", "Zr", "Zr", "Zr", "Zr", "Zr", "Zr", "O", "O", "O", "O", "O", "O", "O", "O", "O", "Rh", "Rh", "Rh", "Rh", "Rh", "Rh", "Rh", "Rh", "Rh", "Rh", "Rh", "Rh", "Rh", "Rh", "Rh", "Rh", "Rh", "Rh", "Rh", "Rh", "Rh", "Rh", "Rh", "Rh", "Rh", "Rh", "Rh", "Rh", "Rh", "Rh", "Rh", "Rh", "Rh", "Rh", "Rh", "Rh", "Rh", "Rh", "Rh", "Rh", "Rh", "Rh", "Rh", "Rh", "Rh", "Rh", "Rh", "Rh", "Rh", "Rh", "Rh", "Rh", "Rh", "Rh", "Rh", "Rh", "Rh", "Rh", "Rh", "Rh", "Rh", "Rh", "Rh", "Rh"], "positions_angstrom": [[-2.486, -8.962, 5.5], [-2.486, -3.877, 5.5], [-2.486, -14.046, 5.5], [-6.895, -6.737, 5.522], [-6.895, -1.652, 5.522], [-6.895, -11.821, 5.522], [-2.376, -6.33, 5.686], [-2.376, -1.245, 5.686], [-2.376, -11.414, 5.686], [-4.077, -10.152, 5.941], [-4.077, -5.068, 5.941], [-4.077, -15.236, 5.941], [-0.707, -10.244, 5.969], [-0.707, -5.159, 5.969], [-0.707, -0.075, 5.969], [-5.995, -9.323, 6.035], [-5.995, -4.239, 6.035], [-5.995, -14.407, 6.035], [-4.48, -6.889, 6.818], [-4.48, -1.805, 6.818], [-4.48, -11.974, 6.818], [-2.503, -7.635, 7.251], [-2.503, -2.55, 7.251], [-2.503, -12.719, 7.251], [-6.332, -7.603, 7.267], [-6.332, -2.519, 7.267], [-6.332, -12.688, 7.267], [-0.806, -8.898, 7.598], [-0.806, -3.813, 7.598], [-0.806, -13.982, 7.598], [-3.681, -9.427, 7.717], [-3.681, -4.342, 7.717], [-3.681, -14.511, 7.717], [-0.748, -6.336, 7.718], [-0.748, -1.252, 7.718], [-0.748, -11.421, 7.718], [-5.965, -8.905, 9.092], [-5.965, -3.821, 9.092], [-5.965, -13.99, 9.092], [-3.103, -6.914, 9.13], [-3.103, -1.83, 9.13], [-3.103, -11.998, 9.13], [-5.863, -6.356, 9.201], [-5.863, -1.271, 9.201], [-5.863, -11.44, 9.201], [-0.378, -10.147, 9.422], [-0.378, -5.062, 9.422], [-0.378, -15.231, 9.422], [-4.197, -10.186, 9.591], [-4.197, -5.102, 9.591], [-4.197, -0.018, 9.591], [-2.206, -9.458, 10.001], [-2.206, -4.374, 10.001], [-2.206, -14.542, 10.001], [-0.682, -6.908, 10.474], [-0.702, -1.824, 10.493], [-0.691, -11.983, 10.49], [-6.023, -7.626, 10.903], [-6.037, -2.546, 10.899], [-6.022, -12.713, 10.887], [-2.498, -7.623, 11.041], [-2.527, -2.556, 11.065], [-2.512, -12.711, 11.046], [-4.364, -8.898, 11.246], [-4.374, -3.834, 11.276], [-4.364, -13.996, 11.266], [-7.102, -9.43, 11.329], [-7.139, -4.356, 11.377], [-7.122, -14.518, 11.317], [-4.212, -6.354, 11.389], [-4.257, -1.296, 11.356], [-4.233, -11.45, 11.375], [-2.22, -8.896, 12.725], [-2.258, -3.835, 12.873], [-2.226, -13.998, 12.794], [-6.513, -6.851, 12.788], [-6.586, -1.837, 12.784], [-6.549, -12.015, 12.772], [-2.018, -6.352, 12.878], [-2.087, -1.299, 12.857], [-2.066, -11.472, 12.859], [-3.849, -10.185, 13.092], [-3.893, -5.133, 13.102], [-3.911, -15.279, 13.087], [-0.37, -10.236, 13.116], [-0.353, -5.102, 13.214], [-0.415, -0.047, 13.105], [-5.627, -9.491, 13.672], [-5.661, -4.399, 13.768], [-5.745, -14.586, 13.646], [-4.146, -6.896, 14.25], [-4.199, -1.836, 14.176], [-4.202, -11.953, 14.276], [-2.17, -7.7, 14.551], [-2.252, -2.536, 14.649], [-2.262, -12.763, 14.587], [-6.045, -7.707, 14.648], [-6.072, -2.554, 14.676], [-6.05, -12.804, 14.634], [-0.477, -8.88, 14.564], [-0.545, -3.77, 14.844], [-0.584, -14.03, 14.776], [-3.084, -9.503, 15.016], [-3.237, -4.341, 15.3], [-3.416, -14.515, 15.003], [-0.404, -6.463, 15.063], [-0.486, -1.243, 14.968], [-0.443, -11.521, 14.969], [-9.697, -1.612, 17.188], [-7.821, 0.15, 16.555], [-9.751, -5.41, 17.009], [-7.829, -3.541, 17.02], [-5.97, -1.6, 17.188], [-11.458, 0.346, 16.892], [-9.765, -9.304, 16.981], [-7.884, -7.3, 17.034], [-5.994, -5.439, 17.124], [-11.549, -3.481, 16.939], [-9.623, -13.067, 17.249], [-7.819, -11.146, 16.989], [-5.998, -9.225, 17.125], [-11.536, -7.334, 17.104], [-6.06, -13.111, 17.235], [-11.552, -11.238, 17.095], [-11.492, -1.622, 18.987], [-9.666, 0.286, 18.988], [-11.508, -5.43, 18.967], [-9.665, -3.516, 18.983], [-7.836, -1.591, 18.944], [-5.999, 0.28, 18.976], [-11.495, -9.244, 18.962], [-9.677, -7.304, 18.945], [-7.864, -5.418, 18.956], [-6.008, -3.52, 18.958], [-11.5, -13.056, 19.003], [-9.659, -11.14, 18.969], [-7.897, -9.219, 18.874], [-6.034, -7.347, 18.993], [-7.843, -13.074, 19.038], [-6.048, -11.144, 18.991], [-9.676, -1.618, 20.899], [-7.849, 0.288, 20.899], [-9.676, -5.432, 20.899], [-7.849, -3.525, 20.899], [-6.022, -1.618, 20.899], [-11.502, 0.288, 20.899], [-9.676, -9.245, 20.899], [-7.849, -7.338, 20.899], [-6.022, -5.432, 20.899], [-11.502, -3.525, 20.899], [-9.676, -13.058, 20.899], [-7.849, -11.151, 20.899], [-6.022, -9.245, 20.899], [-11.502, -7.338, 20.899], [-6.022, -13.058, 20.899], [-11.502, -11.151, 20.899], [-11.502, -1.618, 22.793], [-9.676, 0.288, 22.793], [-11.502, -5.432, 22.793], [-9.676, -3.525, 22.793], [-7.849, -1.618, 22.793], [-6.022, 0.288, 22.793], [-11.502, -9.245, 22.793], [-9.676, -7.338, 22.793], [-7.849, -5.432, 22.793], [-6.022, -3.525, 22.793], [-11.502, -13.058, 22.793], [-9.676, -11.151, 22.793], [-7.849, -9.245, 22.793], [-6.022, -7.338, 22.793], [-7.849, -13.058, 22.793], [-6.022, -11.151, 22.793]]}, "structure_relaxed_by_DFT": {"cell_angstrom": [[-7.308, 0.0, 0.0], [0.0, -15.253, 0.0], [0.0, 0.0, 28.293]], "elements": ["O", "O", "O", "O", "O", "O", "O", "O", "O", "Zr", "Zr", "Zr", "Zr", "Zr", "Zr", "O", "O", "O", "O", "O", "O", "Zr", "Zr", "Zr", "Zr", "Zr", "Zr", "O", "O", "O", "O", "O", "O", "O", "O", "O", "O", "O", "O", "O", "O", "O", "O", "O", "O", "Zr", "Zr", "Zr", "Zr", "Zr", "Zr", "O", "O", "O", "O", "O", "O", "Zr", "Zr", "Zr", "Zr", "Zr", "Zr", "O", "O", "O", "O", "O", "O", "O", "O", "O", "O", "O", "O", "O", "O", "O", "O", "O", "O", "Zr", "Zr", "Zr", "Zr", "Zr", "Zr", "O", "O", "O", "O", "O", "O", "Zr", "Zr", "Zr", "Zr", "Zr", "Zr", "O", "O", "O", "O", "O", "O", "O", "O", "O", "Rh", "Rh", "Rh", "Rh", "Rh", "Rh", "Rh", "Rh", "Rh", "Rh", "Rh", "Rh", "Rh", "Rh", "Rh", "Rh", "Rh", "Rh", "Rh", "Rh", "Rh", "Rh", "Rh", "Rh", "Rh", "Rh", "Rh", "Rh", "Rh", "Rh", "Rh", "Rh", "Rh", "Rh", "Rh", "Rh", "Rh", "Rh", "Rh", "Rh", "Rh", "Rh", "Rh", "Rh", "Rh", "Rh", "Rh", "Rh", "Rh", "Rh", "Rh", "Rh", "Rh", "Rh", "Rh", "Rh", "Rh", "Rh", "Rh", "Rh", "Rh", "Rh", "Rh", "Rh"], "positions_angstrom": [[-2.486, -8.962, 5.5], [-2.486, -3.877, 5.5], [-2.486, -14.046, 5.5], [-6.895, -6.737, 5.522], [-6.895, -1.652, 5.522], [-6.895, -11.821, 5.522], [-2.376, -6.33, 5.686], [-2.376, -1.245, 5.686], [-2.376, -11.414, 5.686], [-4.077, -10.152, 5.941], [-4.077, -5.068, 5.941], [-4.077, -15.236, 5.941], [-0.707, -10.244, 5.969], [-0.707, -5.159, 5.969], [-0.707, -0.075, 5.969], [-5.995, -9.323, 6.035], [-5.995, -4.239, 6.035], [-5.995, -14.407, 6.035], [-4.48, -6.889, 6.818], [-4.48, -1.805, 6.818], [-4.48, -11.974, 6.818], [-2.503, -7.635, 7.251], [-2.503, -2.55, 7.251], [-2.503, -12.719, 7.251], [-6.332, -7.603, 7.267], [-6.332, -2.519, 7.267], [-6.332, -12.688, 7.267], [-0.806, -8.898, 7.598], [-0.806, -3.813, 7.598], [-0.806, -13.982, 7.598], [-3.681, -9.427, 7.717], [-3.681, -4.342, 7.717], [-3.681, -14.511, 7.717], [-0.748, -6.336, 7.718], [-0.748, -1.252, 7.718], [-0.748, -11.421, 7.718], [-5.965, -8.905, 9.092], [-5.965, -3.821, 9.092], [-5.965, -13.99, 9.092], [-3.103, -6.914, 9.13], [-3.103, -1.83, 9.13], [-3.103, -11.998, 9.13], [-5.863, -6.356, 9.201], [-5.863, -1.271, 9.201], [-5.863, -11.44, 9.201], [-0.378, -10.147, 9.422], [-0.378, -5.062, 9.422], [-0.378, -15.231, 9.422], [-4.197, -10.186, 9.591], [-4.197, -5.102, 9.591], [-4.197, -0.018, 9.591], [-2.206, -9.458, 10.001], [-2.206, -4.374, 10.001], [-2.206, -14.542, 10.001], [-0.684, -6.91, 10.463], [-0.703, -1.831, 10.469], [-0.693, -11.984, 10.474], [-6.022, -7.624, 10.905], [-6.038, -2.545, 10.901], [-6.026, -12.714, 10.888], [-2.499, -7.618, 11.048], [-2.523, -2.553, 11.071], [-2.513, -12.708, 11.048], [-4.364, -8.893, 11.237], [-4.375, -3.831, 11.27], [-4.367, -13.99, 11.256], [-7.103, -9.426, 11.318], [-7.132, -4.36, 11.362], [-7.122, -14.518, 11.309], [-4.207, -6.351, 11.383], [-4.252, -1.291, 11.346], [-4.233, -11.445, 11.372], [-2.216, -8.896, 12.71], [-2.244, -3.842, 12.841], [-2.22, -13.997, 12.768], [-6.502, -6.849, 12.771], [-6.589, -1.832, 12.765], [-6.548, -12.007, 12.755], [-2.016, -6.356, 12.872], [-2.07, -1.298, 12.838], [-2.063, -11.47, 12.837], [-3.851, -10.177, 13.089], [-3.89, -5.129, 13.108], [-3.91, -15.285, 13.078], [-0.371, -10.225, 13.11], [-0.348, -5.11, 13.208], [-0.41, -0.04, 13.115], [-5.634, -9.49, 13.658], [-5.661, -4.406, 13.762], [-5.739, -14.586, 13.641], [-4.142, -6.908, 14.249], [-4.193, -1.862, 14.116], [-4.199, -11.929, 14.292], [-2.168, -7.692, 14.544], [-2.247, -2.536, 14.621], [-2.261, -12.756, 14.56], [-6.043, -7.715, 14.644], [-6.063, -2.553, 14.653], [-6.059, -12.795, 14.619], [-0.481, -8.874, 14.564], [-0.546, -3.775, 14.821], [-0.584, -14.013, 14.765], [-3.074, -9.506, 14.986], [-3.233, -4.354, 15.244], [-3.396, -14.529, 14.968], [-0.392, -6.448, 15.021], [-0.475, -1.241, 14.952], [-0.45, -11.504, 14.939], [-9.704, -1.615, 17.138], [-7.831, 0.159, 16.581], [-9.716, -5.427, 16.957], [-7.82, -3.553, 16.971], [-5.97, -1.61, 17.132], [-11.442, 0.323, 16.874], [-9.745, -9.303, 16.957], [-7.878, -7.305, 16.994], [-6.003, -5.444, 17.089], [-11.534, -3.521, 16.909], [-9.645, -13.071, 17.195], [-7.824, -11.173, 16.964], [-6.009, -9.23, 17.092], [-11.534, -7.337, 17.03], [-6.041, -13.105, 17.185], [-11.544, -11.206, 17.026], [-11.495, -1.628, 18.935], [-9.663, 0.276, 18.952], [-11.5, -5.434, 18.93], [-9.663, -3.517, 18.932], [-7.836, -1.587, 18.892], [-6.0, 0.28, 18.937], [-11.496, -9.239, 18.917], [-9.678, -7.321, 18.915], [-7.872, -5.42, 18.914], [-6.012, -3.534, 18.913], [-11.502, -13.057, 18.956], [-9.663, -11.152, 18.929], [-7.892, -9.231, 18.856], [-6.033, -7.342, 18.944], [-7.845, -13.087, 18.976], [-6.042, -11.144, 18.938], [-9.675, -1.62, 20.853], [-7.848, 0.287, 20.853], [-9.675, -5.433, 20.853], [-7.848, -3.526, 20.853], [-6.021, -1.62, 20.853], [-11.502, 0.287, 20.853], [-9.675, -9.246, 20.853], [-7.848, -7.34, 20.853], [-6.021, -5.433, 20.853], [-11.502, -3.526, 20.853], [-9.675, -13.06, 20.853], [-7.848, -11.153, 20.853], [-6.021, -9.246, 20.853], [-11.502, -7.34, 20.853], [-6.021, -13.06, 20.853], [-11.502, -11.153, 20.853], [-11.502, -1.62, 22.747], [-9.675, 0.287, 22.747], [-11.502, -5.433, 22.747], [-9.675, -3.526, 22.747], [-7.848, -1.62, 22.747], [-6.021, 0.287, 22.747], [-11.502, -9.246, 22.747], [-9.675, -7.34, 22.747], [-7.848, -5.433, 22.747], [-6.021, -3.526, 22.747], [-11.502, -13.06, 22.747], [-9.675, -11.153, 22.747], [-7.848, -9.246, 22.747], [-6.021, -7.34, 22.747], [-7.848, -13.06, 22.747], [-6.021, -11.153, 22.747]]}, "notes_on_the_results": {"warnings": ["The ceramic's top, from which the height is taken, is at its highest O, and 0.29 Å above the bare face's. Of the atoms in its outer 1 Å, 1 of 12 O has risen by 0.31 Å, 4 of 6 Zr have risen by 0.10 to 0.13 Å and 4 of 12 O have sunk by 0.13 to 0.31 Å. The rest have kept their heights within 0.1 Å."]}, "run_times": ["search of a film's placings with PET-MAD (172 atoms): 279 s on 16 vCPUs (AMD EPYC).", "r²SCAN+rVV10 relaxation of a slab, 5 runs (64 to 172 atoms): 26 to 750 s each on 16 vCPUs (AMD EPYC, Intel Xeon).", "r²SCAN+rVV10 levels of a slab (172 atoms): 220 s on 16 vCPUs (AMD EPYC)."]}